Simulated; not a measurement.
{"formula": "Cr2Rh3Cu", "space_group": "P4/mmm", "property": "magnetic ground state among collinear orders", "method": {"name": "r²SCAN", "program": "dft", "known_error": "On metals of V to Ni other than oxides and halides in our tests, it told rightly whether a magnet has a net moment or is an antiferromagnet in 82 of 96, made strong magnets' net moments 14% too large on average, and gave moments to 13 of 22 that have no magnetic order. Its competing phases and elements may have used any of our builds. Put on one zero, their energies agreed within 0.13 meV per atom in nine of ten, but about one magnetic run in fifty ended in another state."}, "notes": ["The moments are spins alone, and a site's is that within a sphere whose radius is about 0.4 of its atom's shortest bond.", "r²SCAN puts the magnetic metals Cr, Fe and Co too low in energy beside many of their compounds, so one that has been made can seem unstable, most of all where that element is among its competing phases.", "Plain r²SCAN's moments in the antiferromagnetic metals that we tested were about right where the measured ones are large, but 1 to 2 μB too high where those are about 2 μB or less. Plain r²SCAN also gives moments, small or large, to many metals that have no magnetic order.", "r²SCAN's large moments on Cr made several metals' volumes over 5% too large in our tests."], "caution": "Some of these results are doubtful; see the notes after them.", "values": {"magnetic_order": "antiferromagnetic", "kind_of_order_is_decided_in_this_method": true, "net_moment_μB_per_formula_unit": 0.0, "site_moments_μB": {"Cr": [2.75, -2.75]}, "list_of_orders": [{"order": "the ground state's order (spins opposed in all of the Cr–Cr pairs at 2.72 Å, none at 3.67 Å and all at 7.07 Å)", "energy_meV_per_magnetic_atom": -272}, {"order": "spins opposed in all of the Cr–Cr pairs at 2.72 Å, none at 3.67 Å and none at 7.07 Å", "energy_meV_per_magnetic_atom": -258}, {"order": "spins opposed in all of the Cr–Cr pairs at 2.72 Å, all at 3.67 Å and all at 7.07 Å", "energy_meV_per_magnetic_atom": -249}, {"order": "spins opposed in half of the Cr–Cr pairs at 2.72 Å, all at 3.67 Å and none at 7.07 Å", "energy_meV_per_magnetic_atom": -178}, {"order": "parallel spins", "energy_meV_per_magnetic_atom": 0}]}, "structure": {"cell": {"a": 2.708, "c": 10.845}, "sites": [["Cr", "2g", 0, 0, 0.1701], ["Rh", "1c", 0.5, 0.5, 0], ["Rh", "2h", 0.5, 0.5, 0.3338], ["Cu", "1b", 0, 0, 0.5]], "relaxed_in": "r²SCAN", "starting_structure": "a calculated one from the Alexandria database"}, "ground_state": {"method": "r²SCAN", "program": "dft", "energy_above_hull_meV_per_atom": 40}, "notes_on_the_results": {"notes": ["By their coarse meshes of k-points, the list's energies can be several meV off.", "Spins are opposed in all of the Cr–Cr pairs at 2.71 Å and in none at 3.69 Å.", "This is the lowest state found from 25 collinear starts. The list's distances and energies, per Cr, are from rougher runs with fewer k-points, on one structure close to the final one. With the two compared states relaxed and with the full k-points, this state lies 148 meV per Cr below parallel spins. The list leaves out further states, from −46 up."]}}